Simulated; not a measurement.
{"material": "ScIr on 4H-SiC(0001)", "family": "contacts to silicon carbide", "design": {"semiconductor": "4H-SiC", "face": "(0001)", "contact": "ScIr"}, "name": "ScIr on 4H-SiC(0001)", "semiconductor": "4H-SiC", "semiconductor_face": "(0001)", "contact": "ScIr", "contact_structure": "relaxed from COD 1537629", "contact_space_group": "Pm-3m", "spin": "none, so any magnetic order is left out", "terminating_element": null, "segregated_element": null, "method": "Periodic cells of alternating semiconductor and contact, each with two interfaces and its own orientation of the contact, which takes the strain. The learned potential PET-MAD chose each cell's endings and arrangement. Our DFT code then relaxed all but the semiconductor's middle in r²SCAN (PAW, 480 eV). A barrier joins r²SCAN's Fermi level to the bulk's HSE06 band edges through the electrostatic potential in that middle, with spin–orbit coupling in the valence edge. It is the named face's, and the interface energy is the mean of that face's and the opposite one's. The interface energy is against the bulk semiconductor and the strained contact, whose strain energy is the learned potential's, at the chemical potentials given, which are in the middle of any range that is left free, and against the pure element for any added atoms. That with no reservoir has each cell at the potentials that favour it least, of those that the two crystals allow. A relaxation has settled once its forces are under 0.12 eV/Å and the next step promises under 0.03 eV, or once they are under 0.35 eV/Å and two steps have gained under 0.03 eV.", "check_against_measurements": {"summary": "This method failed its comparison with measurements on such contacts. Against 8 published barriers of cleanly laid or reacted contacts on bare 6H-SiC, it was 0.39 eV off (root mean square), and 0.18 eV too high on average. Seven more, on oxygen-covered 3C-SiC, were 0.71 eV too low. Over all 15, the difference between two contacts was 0.51 eV off, which is worse than the 0.41 eV of predicting none, and had the right sign in only 12 of 23 pairs that differ by 0.2 eV or more. Most compounds, and interface energies, are unchecked. The calculated gaps are 0.11 to 0.14 eV under the measured ones in Hara's thesis (Kyoto University). So these values are this method's, and aren't known to be a real contact's.", "properties": {}}, "notes": ["on this polar face the barrier is rough, as the potential's slope in the semiconductor's middle is followed in a straight line to the face", "every interface is clean and at 0 K; the search lets the outer 3 to 4 Å of each crystal mix, which for a reactive metal can take up most or all of the contact, as that may be only 11 Å thick", "the search is short and can miss the lowest arrangement, and the barriers have no image lowering or band bending", "the k-mesh is shifted to leave out the zone's centre, so states at a band's very edge aren't sampled; a negative barrier means that the Fermi level lies in the band, and its size is rough", "VASP supplied the band edges' small steps from the k-mesh to the true extrema, and the spin–orbit shift", "the search could add or remove outer atoms, so the element that meets the contact needn't be the one that usually ends this face"], "caution": "Some of these results are doubtful; see the notes after them.", "electron_barrier_eV": 1.42, "hole_barrier_eV": 1.72, "hse06_band_gap_eV": 3.14, "interface_energy_J_per_m2": 1.73, "interface_energy_with_no_reservoir_J_per_m2": 2.21, "values_are": "means over the cells", "cells_without_a_result": 0, "barrier_standard_error_eV": 0.14, "barrier_standard_error_is": "from the 0.27 eV by which such a contact's cells usually scatter", "chemical_potentials_against_the_elements_eV": {"Si": -0.36, "C": -0.36, "Sc": -1.14, "Ir": -1.14}, "cells": [{"contact_face": "(110)", "contact_strains_percent": [6.7, -5.2], "area_angstrom2": 73.7, "formula": "C72Ir29Sc29Si81", "electron_barrier_eV": 1.17, "hole_barrier_eV": 1.97, "interface_energy_J_per_m2": 1.68, "rough_electron_barrier_at_the_opposite_face_eV": 2.04, "k_mesh": [4, 4, 1], "largest_force_eV_per_angstrom": 0.075, "relaxation_settled": true, "thickest_mixed_layer_angstrom": 2.0, "contact_atoms": 58, "contact_atoms_over_3.6_angstrom_from_the_semiconductors": 32, "structure_from_the_learned_potential": {"lattice_angstrom": [[-1.538, 7.991, 0.0], [-9.227, 0.0, 0.0], [2.089, -0.054, 35.468]], "species": ["Ir", "Sc", "Ir", "Sc", "Sc", "Ir", "Ir", "Sc", "Ir", "Sc", "Si", "Sc", "Sc", "Ir", "Ir", "Ir", "Ir", "Ir", "Sc", "Sc", "Si", "Si", "Si", "Si", "Si", "Si", "Si", "C", "C", "C", "C", "C", "C", "C", "C", "C", "Si", "Si", "Si", "Si", "Si", "Si", "Si", "Si", "Si", "C", "C", "C", "C", "C", "C", "C", "C", "C", "Si", "Si", "Si", "Si", "Si", "Si", "Si", "Si", "Si", "C", "C", "C", "C", "C", "C", "C", "C", "C", "Si", "Si", "Si", "Si", "Si", "Si", "Si", "Si", "Si", "C", "C", "C", "C", "C", "C", "C", "C", "C", "Si", "Si", "Si", "Si", "Si", "Si", "Si", "Si", "Si", "C", "C", "C", "C", "C", "C", "C", "C", "C", "Si", "Si", "Si", "Si", "Si", "Si", "Si", "Si", "Si", "C", "C", "C", "C", "C", "C", "C", "C", "C", "Si", "Si", "Si", "Si", "Si", "Si", "Si", "Si", "Si", "C", "C", "C", "C", "C", "C", "C", "C", "C", "Si", "Si", "Si", "Si", "Si", "Si", "Si", "Si", "Si", "C", "C", "C", "C", "C", "C", "C", "C", "C", "Si", "Si", "Si", "Si", "Si", "Si", "Si", "Si", "Si", "Ir", "Ir", "Ir", "Sc", "Sc", "Sc", "Sc", "Sc", "Ir", "Si", "Ir", "Ir", "Ir", "Sc", "Ir", "Sc", "Ir", "Sc", "Sc", "Sc", "Ir", "Ir", "Ir", "Ir", "Ir", "Sc", "Sc", "Sc", "Sc", "Sc", "Ir", "Ir", "Ir", "Ir", "Ir", "Sc", "Sc", "Sc", "Sc", "Sc"], "cartesian_positions_angstrom": [[-9.567, 1.983, -13.893], [-3.152, 1.456, -13.85], [-5.567, 0.342, -13.852], [-9.751, 7.508, -13.8], [-5.58, 6.043, -13.743], [-8.296, 5.09, -13.809], [-4.417, 3.724, -13.825], [-6.829, 2.644, -13.741], [-3.115, 6.977, -13.796], [-1.864, 4.448, -13.659], [-1.264, 0.738, -12.154], [-7.614, 6.782, -11.764], [-8.831, 3.38, -11.711], [-6.2, 4.242, -11.6], [-3.615, 0.312, -11.392], [-10.114, 5.697, -11.338], [-8.28, 0.678, -11.246], [-3.449, 3.548, -11.188], [-5.896, 1.805, -10.331], [-3.06, 6.837, -10.204], [-1.546, 4.066, -9.8], [-7.596, 4.952, -9.769], [-2.77, 1.77, -9.757], [-4.747, 4.674, -9.676], [-5.899, 6.863, -9.677], [-9.198, 7.089, -9.666], [-9.55, 1.827, -9.629], [-6.142, 1.781, -7.966], [-7.702, 4.49, -7.917], [-1.558, 4.408, -7.91], [-3.071, 7.085, -7.894], [-3.07, 1.761, -7.873], [-4.639, 4.434, -7.821], [-9.224, 7.106, -7.825], [-6.123, 7.106, -7.82], [-9.231, 1.774, -7.802], [-6.173, 3.517, -7.29], [-4.636, 0.912, -7.286], [-7.65, 0.924, -7.275], [-1.57, 6.205, -7.273], [-9.234, 3.565, -7.259], [-1.543, 0.839, -7.236], [-3.09, 3.531, -7.245], [-4.577, 6.225, -7.211], [-7.67, 6.236, -7.203], [-1.536, 6.204, -5.36], [-1.54, 0.88, -5.337], [-3.077, 3.547, -5.352], [-7.685, 6.218, -5.332], [-7.684, 0.889, -5.36], [-9.224, 3.562, -5.36], [-4.608, 6.213, -5.324], [-4.616, 0.893, -5.363], [-6.166, 3.55, -5.368], [-9.231, 7.106, -4.729], [-9.226, 1.774, -4.735], [-1.538, 4.437, -4.728], [-6.145, 7.112, -4.722], [-6.152, 1.776, -4.734], [-7.688, 4.439, -4.723], [-3.071, 7.098, -4.722], [-3.078, 1.77, -4.727], [-4.622, 4.435, -4.73], [-9.227, 7.103, -2.836], [-9.227, 1.776, -2.836], [-1.538, 4.44, -2.836], [-6.152, 7.103, -2.836], [-6.152, 1.776, -2.836], [-7.69, 4.44, -2.836], [-3.076, 7.103, -2.836], [-3.076, 1.776, -2.836], [-4.614, 4.44, -2.836], [-6.152, 0.0, -2.205], [-7.69, 2.664, -2.205], [-9.227, 5.327, -2.205], [-3.076, 0.0, -2.205], [-4.614, 2.664, -2.205], [-6.152, 5.327, -2.205], [0.0, 0.0, -2.205], [-1.538, 2.664, -2.205], [-3.076, 5.327, -2.205], [-6.152, 0.0, -0.312], [-7.69, 2.664, -0.312], [-9.227, 5.327, -0.312], [-3.076, 0.0, -0.312], [-4.614, 2.664, -0.312], [-6.152, 5.327, -0.312], [0.0, 0.0, -0.312], [-1.538, 2.664, -0.312], [-3.076, 5.327, -0.312], [-9.227, 7.103, 0.312], [-9.227, 1.776, 0.312], [-1.538, 4.44, 0.312], [-6.152, 7.103, 0.312], [-6.152, 1.776, 0.312], [-7.69, 4.44, 0.312], [-3.076, 7.103, 0.312], [-3.076, 1.776, 0.312], [-4.614, 4.44, 0.312], [-9.227, 7.103, 2.199], [-9.227, 1.776, 2.199], [-1.538, 4.44, 2.199], [-6.152, 7.103, 2.199], [-6.152, 1.776, 2.199], [-7.69, 4.44, 2.199], [-3.076, 7.103, 2.199], [-3.076, 1.776, 2.199], [-4.614, 4.44, 2.199], [-1.538, 6.215, 2.83], [-1.538, 0.888, 2.83], [-3.076, 3.552, 2.83], [-7.69, 6.215, 2.83], [-7.69, 0.888, 2.83], [-9.227, 3.552, 2.83], [-4.614, 6.215, 2.83], [-4.614, 0.888, 2.83], [-6.152, 3.552, 2.83], [-1.53, 6.209, 4.735], [-1.542, 0.885, 4.73], [-3.069, 3.561, 4.729], [-7.695, 6.221, 4.713], [-7.687, 0.886, 4.74], [-9.236, 3.555, 4.728], [-4.616, 6.211, 4.73], [-4.608, 0.898, 4.719], [-6.149, 3.551, 4.737], [-9.223, 7.098, 5.366], [-9.234, 1.778, 5.342], [-1.539, 4.44, 5.378], [-6.163, 7.113, 5.32], [-6.141, 1.77, 5.359], [-7.698, 4.449, 5.327], [-3.069, 7.091, 5.34], [-3.076, 1.792, 5.346], [-4.605, 4.433, 5.359], [-6.17, 7.123, 7.19], [-7.697, 4.462, 7.202], [-9.231, 1.789, 7.226], [-3.062, 7.09, 7.228], [-3.08, 1.802, 7.242], [-6.136, 1.759, 7.266], [-4.6, 4.426, 7.27], [-9.228, 7.086, 7.28], [-1.548, 4.435, 7.312], [-3.076, 0.007, 7.754], [-6.147, 5.353, 7.779], [-7.677, 2.688, 7.792], [-9.224, 0.019, 7.851], [-1.537, 2.645, 7.911], [-3.087, 5.336, 7.928], [-7.698, 7.971, 7.918], [-9.226, 5.305, 7.92], [-4.617, 2.653, 7.934], [-3.068, 0.013, 9.569], [-6.121, 5.407, 9.614], [-7.632, 2.752, 9.628], [-9.218, 0.069, 9.732], [-1.542, 2.608, 9.866], [-7.731, 7.929, 9.882], [-9.243, 5.253, 9.881], [-3.114, 5.359, 9.94], [-4.646, 2.636, 9.944], [-3.093, 7.238, 10.37], [-7.527, 4.491, 10.369], [-6.045, 7.136, 10.361], [-9.049, 1.866, 10.404], [-3.084, 1.636, 10.456], [-4.761, 4.477, 10.464], [-6.311, 1.742, 10.46], [-9.369, 7.041, 10.494], [-1.6, 4.366, 10.5], [-5.067, 7.884, 12.491], [-6.251, 4.921, 12.569], [-7.61, 1.985, 12.618], [-4.746, 2.574, 12.626], [-7.675, 7.638, 12.633], [-3.452, 5.77, 12.635], [-8.984, 4.619, 12.68], [-1.074, 1.086, 12.725], [-10.238, 6.964, 12.795], [-2.192, 3.532, 13.105], [-9.588, 2.858, 14.795], [-4.147, 4.245, 14.826], [-5.502, 1.126, 14.881], [-6.864, 3.573, 14.834], [-8.214, 6.031, 14.908], [-5.609, 6.645, 14.867], [-3.038, 7.521, 14.931], [-8.118, 0.495, 14.935], [-2.922, 1.779, 15.031], [-1.583, 5.31, 15.054], [-10.238, 6.821, 17.202], [-3.502, 0.288, 17.183], [-7.493, 2.003, 17.153], [-2.252, 3.557, 17.134], [-6.252, 5.131, 17.145], [-0.877, 1.187, 17.189], [-4.884, 2.752, 17.166], [-8.854, 4.37, 17.168], [-3.652, 5.924, 17.197], [-7.627, 7.548, 17.192], [-3.031, 7.579, 19.421], [-5.486, 1.126, 19.411], [-9.482, 2.832, 19.404], [-4.248, 4.339, 19.409], [-8.271, 5.932, 19.448], [-2.902, 1.98, 19.356], [-6.845, 3.568, 19.435], [-1.654, 5.172, 19.409], [-5.624, 6.697, 19.456], [-8.123, 0.383, 19.411]]}, "structure_relaxed_in_r2scan": {"lattice_angstrom": [[-1.538, 7.991, 0.0], [-9.227, 0.0, 0.0], [2.092, -0.034, 35.442]], "species": ["Ir", "Sc", "Ir", "Sc", "Sc", "Ir", "Ir", "Sc", "Ir", "Sc", "Si", "Sc", "Sc", "Ir", "Ir", "Ir", "Ir", "Ir", "Sc", "Sc", "Si", "Si", "Si", "Si", "Si", "Si", "Si", "C", "C", "C", "C", "C", "C", "C", "C", "C", "Si", "Si", "Si", "Si", "Si", "Si", "Si", "Si", "Si", "C", "C", "C", "C", "C", "C", "C", "C", "C", "Si", "Si", "Si", "Si", "Si", "Si", "Si", "Si", "Si", "C", "C", "C", "C", "C", "C", "C", "C", "C", "Si", "Si", "Si", "Si", "Si", "Si", "Si", "Si", "Si", "C", "C", "C", "C", "C", "C", "C", "C", "C", "Si", "Si", "Si", "Si", "Si", "Si", "Si", "Si", "Si", "C", "C", "C", "C", "C", "C", "C", "C", "C", "Si", "Si", "Si", "Si", "Si", "Si", "Si", "Si", "Si", "C", "C", "C", "C", "C", "C", "C", "C", "C", "Si", "Si", "Si", "Si", "Si", "Si", "Si", "Si", "Si", "C", "C", "C", "C", "C", "C", "C", "C", "C", "Si", "Si", "Si", "Si", "Si", "Si", "Si", "Si", "Si", "C", "C", "C", "C", "C", "C", "C", "C", "C", "Si", "Si", "Si", "Si", "Si", "Si", "Si", "Si", "Si", "Ir", "Ir", "Ir", "Sc", "Sc", "Sc", "Sc", "Sc", "Ir", "Si", "Ir", "Ir", "Ir", "Sc", "Ir", "Sc", "Ir", "Sc", "Sc", "Sc", "Ir", "Ir", "Ir", "Ir", "Ir", "Sc", "Sc", "Sc", "Sc", "Sc", "Ir", "Ir", "Ir", "Ir", "Ir", "Sc", "Sc", "Sc", "Sc", "Sc"], "cartesian_positions_angstrom": [[-9.585, 1.962, -13.891], [-3.147, 1.466, -13.808], [-5.563, 0.342, -13.833], [-9.748, 7.496, -13.799], [-5.584, 6.059, -13.717], [-8.278, 5.106, -13.813], [-4.399, 3.742, -13.787], [-6.829, 2.639, -13.712], [-3.102, 6.926, -13.77], [-1.823, 4.426, -13.682], [-1.272, 0.712, -12.145], [-7.641, 6.769, -11.753], [-8.844, 3.409, -11.7], [-6.176, 4.235, -11.575], [-3.614, 0.298, -11.386], [-10.135, 5.725, -11.38], [-8.294, 0.706, -11.266], [-3.343, 3.62, -11.175], [-5.884, 1.81, -10.341], [-3.091, 6.822, -10.189], [-1.489, 4.106, -9.775], [-7.584, 4.934, -9.747], [-2.761, 1.772, -9.759], [-4.737, 4.638, -9.68], [-5.918, 6.869, -9.674], [-9.272, 7.114, -9.672], [-9.552, 1.858, -9.62], [-6.146, 1.78, -7.966], [-7.698, 4.489, -7.906], [-1.546, 4.41, -7.898], [-3.074, 7.089, -7.886], [-3.071, 1.761, -7.877], [-4.637, 4.428, -7.83], [-9.232, 7.103, -7.837], [-6.13, 7.105, -7.822], [-9.231, 1.775, -7.797], [-6.168, 3.514, -7.284], [-4.637, 0.915, -7.287], [-7.656, 0.92, -7.279], [-1.572, 6.208, -7.268], [-9.229, 3.561, -7.245], [-1.542, 0.844, -7.229], [-3.086, 3.526, -7.251], [-4.581, 6.226, -7.214], [-7.678, 6.237, -7.203], [-1.536, 6.205, -5.356], [-1.543, 0.88, -5.332], [-3.076, 3.548, -5.354], [-7.687, 6.219, -5.33], [-7.685, 0.887, -5.361], [-9.223, 3.561, -5.351], [-4.611, 6.212, -5.325], [-4.616, 0.893, -5.363], [-6.166, 3.549, -5.364], [-9.232, 7.107, -4.731], [-9.226, 1.773, -4.736], [-1.538, 4.439, -4.729], [-6.146, 7.112, -4.726], [-6.154, 1.774, -4.734], [-7.688, 4.439, -4.723], [-3.073, 7.098, -4.722], [-3.079, 1.771, -4.73], [-4.621, 4.434, -4.732], [-9.227, 7.103, -2.836], [-9.227, 1.776, -2.836], [-1.538, 4.44, -2.836], [-6.152, 7.103, -2.836], [-6.152, 1.776, -2.836], [-7.69, 4.44, -2.836], [-3.076, 7.103, -2.836], [-3.076, 1.776, -2.836], [-4.614, 4.44, -2.836], [-6.152, 0.0, -2.205], [-7.69, 2.664, -2.205], [-9.227, 5.327, -2.205], [-3.076, 0.0, -2.205], [-4.614, 2.664, -2.205], [-6.152, 5.327, -2.205], [0.0, 0.0, -2.205], [-1.538, 2.664, -2.205], [-3.076, 5.327, -2.205], [-6.152, 0.0, -0.312], [-7.69, 2.664, -0.312], [-9.227, 5.327, -0.312], [-3.076, 0.0, -0.312], [-4.614, 2.664, -0.312], [-6.152, 5.327, -0.312], [0.0, 0.0, -0.312], [-1.538, 2.664, -0.312], [-3.076, 5.327, -0.312], [-9.227, 7.103, 0.312], [-9.227, 1.776, 0.312], [-1.538, 4.44, 0.312], [-6.152, 7.103, 0.312], [-6.152, 1.776, 0.312], [-7.69, 4.44, 0.312], [-3.076, 7.103, 0.312], [-3.076, 1.776, 0.312], [-4.614, 4.44, 0.312], [-9.227, 7.103, 2.199], [-9.227, 1.776, 2.199], [-1.538, 4.44, 2.199], [-6.152, 7.103, 2.199], [-6.152, 1.776, 2.199], [-7.69, 4.44, 2.199], [-3.076, 7.103, 2.199], [-3.076, 1.776, 2.199], [-4.614, 4.44, 2.199], [-1.538, 6.215, 2.83], [-1.538, 0.888, 2.83], [-3.076, 3.552, 2.83], [-7.69, 6.215, 2.83], [-7.69, 0.888, 2.83], [-9.227, 3.552, 2.83], [-4.614, 6.215, 2.83], [-4.614, 0.888, 2.83], [-6.152, 3.552, 2.83], [-1.534, 6.205, 4.734], [-1.545, 0.881, 4.73], [-3.073, 3.556, 4.726], [-7.699, 6.217, 4.712], [-7.692, 0.881, 4.743], [-9.239, 3.55, 4.728], [-4.619, 6.208, 4.73], [-4.612, 0.894, 4.716], [-6.154, 3.546, 4.739], [-9.229, 7.091, 5.368], [-9.238, 1.774, 5.345], [-1.544, 4.435, 5.376], [-6.168, 7.109, 5.319], [-6.144, 1.764, 5.36], [-7.703, 4.446, 5.33], [-3.072, 7.086, 5.341], [-3.081, 1.788, 5.344], [-4.608, 4.429, 5.358], [-6.178, 7.114, 7.184], [-7.703, 4.453, 7.203], [-9.237, 1.78, 7.227], [-3.068, 7.082, 7.224], [-3.088, 1.792, 7.235], [-6.141, 1.75, 7.265], [-4.606, 4.421, 7.265], [-9.235, 7.075, 7.286], [-1.555, 4.423, 7.31], [-3.085, -0.004, 7.753], [-6.153, 5.345, 7.784], [-7.68, 2.679, 7.798], [-9.234, 0.011, 7.861], [-1.548, 2.63, 7.914], [-3.094, 5.33, 7.933], [-7.703, 7.959, 7.926], [-9.235, 5.288, 7.931], [-4.623, 2.648, 7.936], [-3.079, -0.009, 9.557], [-6.134, 5.4, 9.614], [-7.639, 2.746, 9.627], [-9.232, 0.057, 9.741], [-1.557, 2.591, 9.861], [-7.736, 7.92, 9.883], [-9.254, 5.242, 9.896], [-3.121, 5.346, 9.936], [-4.648, 2.632, 9.934], [-3.117, 7.236, 10.389], [-7.528, 4.481, 10.389], [-6.046, 7.125, 10.384], [-9.055, 1.861, 10.396], [-3.101, 1.605, 10.461], [-4.764, 4.476, 10.457], [-6.303, 1.738, 10.455], [-9.375, 7.03, 10.509], [-1.616, 4.341, 10.504], [-5.034, 7.953, 12.49], [-6.219, 4.982, 12.58], [-7.567, 2.014, 12.613], [-4.765, 2.601, 12.62], [-7.669, 7.652, 12.621], [-3.462, 5.816, 12.649], [-8.955, 4.64, 12.674], [-1.015, 1.09, 12.711], [-10.234, 6.952, 12.809], [-2.172, 3.539, 13.077], [-9.548, 2.88, 14.803], [-4.143, 4.308, 14.849], [-5.478, 1.147, 14.88], [-6.844, 3.593, 14.828], [-8.208, 6.037, 14.909], [-5.602, 6.677, 14.872], [-3.021, 7.536, 14.939], [-8.104, 0.504, 14.918], [-2.908, 1.812, 15.005], [-1.568, 5.316, 15.05], [-10.229, 6.826, 17.2], [-3.484, 0.318, 17.172], [-7.478, 1.998, 17.139], [-2.239, 3.577, 17.136], [-6.233, 5.143, 17.147], [-0.865, 1.2, 17.161], [-4.873, 2.768, 17.148], [-8.834, 4.374, 17.154], [-3.639, 5.946, 17.189], [-7.617, 7.566, 17.164], [-3.014, 7.593, 19.415], [-5.472, 1.144, 19.398], [-9.467, 2.826, 19.381], [-4.225, 4.35, 19.412], [-8.249, 5.939, 19.411], [-2.889, 1.992, 19.347], [-6.826, 3.571, 19.436], [-1.636, 5.177, 19.399], [-5.612, 6.718, 19.439], [-8.112, 0.393, 19.409]]}}, {"contact_face": "(110)", "contact_strains_percent": [4.7, -6.2], "area_angstrom2": 57.4, "formula": "C64Ir23Sc24Si69", "electron_barrier_eV": 1.4, "hole_barrier_eV": 1.73, "interface_energy_J_per_m2": 1.62, "rough_electron_barrier_at_the_opposite_face_eV": 2.03, "k_mesh": [6, 4, 1], "largest_force_eV_per_angstrom": 0.067, "relaxation_settled": true, "thickest_mixed_layer_angstrom": 0.9, "contact_atoms": 47, "contact_atoms_over_3.6_angstrom_from_the_semiconductors": 28, "structure_from_the_learned_potential": {"lattice_angstrom": [[0.0, 5.327, 0.0], [-10.765, -2.664, 0.0], [5.064, 2.593, 38.407]], "species": ["Ir", "Sc", "Ir", "Ir", "Sc", "Sc", "Ir", "Sc", "Sc", "Sc", "Ir", "Ir", "Ir", "Ir", "Sc", "Sc", "Si", "Si", "Si", "Si", "Si", "C", "C", "C", "C", "C", "C", "C", "Si", "Si", "Si", "Si", "Si", "Si", "Si", "C", "C", "C", "C", "C", "C", "C", "Si", "Si", "Si", "Si", "Si", "Si", "Si", "C", "C", "C", "C", "C", "C", "C", "Si", "Si", "Si", "Si", "Si", "Si", "Si", "C", "C", "C", "C", "C", "C", "C", "Si", "Si", "Si", "Si", "Si", "Si", "Si", "C", "C", "C", "C", "C", "C", "C", "Si", "Si", "Si", "Si", "Si", "Si", "Si", "C", "C", "C", "C", "C", "C", "C", "Si", "Si", "Si", "Si", "Si", "Si", "Si", "C", "C", "C", "C", "C", "C", "C", "Si", "Si", "Si", "Si", "Si", "Si", "Si", "C", "C", "C", "C", "C", "C", "C", "Si", "Si", "Si", "Si", "Si", "Si", "Si", "C", "C", "C", "C", "C", "C", "C", "Si", "Si", "Si", "Si", "Si", "Si", "Si", "C", "Ir", "Ir", "Sc", "Sc", "Sc", "Sc", "Ir", "Si", "Ir", "Ir", "Ir", "Ir", "Sc", "Sc", "Sc", "Sc", "Ir", "Ir", "Ir", "Ir", "Sc", "Sc", "Sc", "Sc", "Ir", "Ir", "Ir", "Ir", "Sc", "Sc", "Sc", "Sc"], "cartesian_positions_angstrom": [[-7.465, 1.235, -16.534], [-2.136, 2.788, -16.423], [-1.973, 0.048, -16.498], [-10.077, -0.695, -16.453], [-4.57, 0.39, -16.285], [-10.07, 1.912, -16.359], [-4.832, 3.067, -16.287], [-7.424, -1.369, -16.142], [-0.779, 1.203, -14.418], [-6.266, 1.433, -14.284], [-0.75, 3.892, -13.997], [-8.946, 2.807, -13.946], [-3.347, 2.355, -13.922], [-5.994, -1.323, -13.603], [-9.082, 0.075, -12.911], [-3.292, -0.193, -12.902], [-1.555, 2.425, -12.286], [-10.759, -2.582, -12.28], [-7.456, 2.6, -12.188], [-4.818, 2.426, -12.168], [-6.164, 0.293, -12.002], [-9.214, -0.002, -10.502], [-3.1, -0.019, -10.499], [-1.552, 2.637, -10.425], [-10.752, 2.642, -10.416], [-7.669, 2.684, -10.337], [-4.63, 2.664, -10.328], [-6.164, 0.033, -10.21], [-1.581, 4.439, -9.848], [-10.726, -0.876, -9.83], [-9.222, 1.728, -9.811], [-3.08, 1.714, -9.802], [-4.579, -0.87, -9.756], [-7.74, -0.857, -9.749], [-6.154, 1.811, -9.638], [-1.54, 4.43, -7.926], [-10.763, -0.894, -7.917], [-9.227, 1.768, -7.9], [-3.075, 1.764, -7.895], [-4.605, -0.888, -7.859], [-7.704, -0.885, -7.854], [-6.154, 1.793, -7.794], [-10.769, 0.881, -7.278], [-1.533, 0.877, -7.277], [-3.067, 3.542, -7.259], [-9.237, -1.784, -7.254], [-4.602, 0.886, -7.224], [-7.704, 0.888, -7.222], [-6.153, 3.574, -7.214], [-1.535, 0.883, -5.368], [-9.232, -1.78, -5.354], [-10.767, 0.885, -5.368], [-6.152, 3.56, -5.33], [-7.696, 0.889, -5.335], [-3.07, 3.548, -5.357], [-4.608, 0.888, -5.336], [-10.768, -0.889, -4.733], [-7.696, -0.888, -4.721], [-9.235, 1.775, -4.726], [-4.607, -0.889, -4.722], [-6.152, 1.777, -4.722], [-1.536, 4.438, -4.733], [-3.068, 1.774, -4.728], [-10.765, -0.888, -2.836], [-7.69, -0.888, -2.836], [-9.227, 1.776, -2.836], [-4.614, -0.888, -2.836], [-6.152, 1.776, -2.836], [-1.538, 4.44, -2.836], [-3.076, 1.776, -2.836], [-9.227, 0.0, -2.205], [-6.152, 0.0, -2.205], [-7.69, 2.664, -2.205], [-3.076, 0.0, -2.205], [-4.614, 2.664, -2.205], [0.0, 0.0, -2.205], [-1.538, 2.664, -2.205], [-9.227, 0.0, -0.312], [-6.152, 0.0, -0.312], [-7.69, 2.664, -0.312], [-3.076, 0.0, -0.312], [-4.614, 2.664, -0.312], [0.0, 0.0, -0.312], [-1.538, 2.664, -0.312], [-10.765, -0.888, 0.312], [-7.69, -0.888, 0.312], [-9.227, 1.776, 0.312], [-4.614, -0.888, 0.312], [-6.152, 1.776, 0.312], [-1.538, 4.44, 0.312], [-3.076, 1.776, 0.312], [-10.765, -0.888, 2.199], [-7.69, -0.888, 2.199], [-9.227, 1.776, 2.199], [-4.614, -0.888, 2.199], [-6.152, 1.776, 2.199], [-1.538, 4.44, 2.199], [-3.076, 1.776, 2.199], [-1.538, 0.888, 2.83], [-9.227, -1.776, 2.83], [-10.765, 0.888, 2.83], [-6.152, 3.552, 2.83], [-7.69, 0.888, 2.83], [-3.076, 3.552, 2.83], [-4.614, 0.888, 2.83], [-1.526, 0.884, 4.723], [-9.224, -1.777, 4.741], [-10.759, 0.891, 4.734], [-6.16, 3.555, 4.731], [-7.696, 0.878, 4.729], [-3.076, 3.556, 4.72], [-4.618, 0.902, 4.717], [-10.76, -0.881, 5.358], [-7.693, -0.891, 5.382], [-9.218, 1.776, 5.368], [-4.619, -0.87, 5.323], [-6.173, 1.772, 5.34], [-1.537, 4.434, 5.349], [-3.061, 1.774, 5.323], [-4.62, -0.862, 7.199], [-3.053, 1.766, 7.202], [-6.186, 1.769, 7.227], [-1.539, 4.426, 7.246], [-10.762, -0.876, 7.254], [-9.208, 1.783, 7.272], [-7.691, -0.884, 7.307], [-4.619, 2.662, 7.7], [-10.762, 2.666, 7.841], [-3.075, -0.002, 7.85], [-1.536, 2.652, 7.899], [-6.145, 0.008, 7.902], [-9.236, 0.015, 7.927], [-7.683, 2.677, 7.956], [-4.634, 2.647, 9.494], [-0.007, 5.324, 9.69], [-3.073, -0.015, 9.778], [-9.256, 0.04, 9.841], [-6.103, 0.014, 9.853], [-1.558, 2.641, 9.863], [-7.656, 2.715, 9.959], [-4.569, -1.038, 10.291], [-3.216, 1.814, 10.318], [-1.504, 4.465, 10.415], [-6.011, 1.826, 10.433], [-9.267, 1.861, 10.475], [-10.743, -0.98, 10.474], [-7.694, -0.741, 10.597], [-1.304, 4.691, 12.25], [-4.488, 2.667, 12.333], [-10.282, -2.008, 12.757], [-7.562, 2.552, 12.762], [-5.304, -0.061, 12.757], [-2.188, 1.32, 12.917], [-10.378, 0.645, 12.921], [-7.867, -0.129, 12.965], [-2.697, 4.006, 13.258], [-3.66, 0.108, 15.098], [-6.399, 3.613, 15.117], [-1.07, 2.288, 15.14], [-9.079, 1.58, 15.159], [-9.102, -1.116, 15.173], [-3.862, 2.746, 15.206], [-0.93, 4.945, 15.219], [-6.459, 0.931, 15.237], [-10.447, -2.113, 17.468], [-7.752, -0.083, 17.457], [-2.361, 3.847, 17.442], [-5.068, 1.867, 17.456], [-10.45, 0.548, 17.485], [-7.756, 2.582, 17.472], [-2.365, 1.181, 17.486], [-5.048, -0.79, 17.463], [-9.11, 1.531, 19.742], [-6.386, 3.575, 19.708], [-1.019, 2.166, 19.78], [-3.714, 0.214, 19.723], [-9.126, -1.132, 19.734], [-6.391, 0.913, 19.75], [-1.016, 4.844, 19.807], [-3.69, 2.855, 19.732]]}, "structure_relaxed_in_r2scan": {"lattice_angstrom": [[0.0, 5.327, 0.0], [-10.765, -2.664, 0.0], [5.028, 2.577, 38.371]], "species": ["Ir", "Sc", "Ir", "Ir", "Sc", "Sc", "Ir", "Sc", "Sc", "Sc", "Ir", "Ir", "Ir", "Ir", "Sc", "Sc", "Si", "Si", "Si", "Si", "Si", "C", "C", "C", "C", "C", "C", "C", "Si", "Si", "Si", "Si", "Si", "Si", "Si", "C", "C", "C", "C", "C", "C", "C", "Si", "Si", "Si", "Si", "Si", "Si", "Si", "C", "C", "C", "C", "C", "C", "C", "Si", "Si", "Si", "Si", "Si", "Si", "Si", "C", "C", "C", "C", "C", "C", "C", "Si", "Si", "Si", "Si", "Si", "Si", "Si", "C", "C", "C", "C", "C", "C", "C", "Si", "Si", "Si", "Si", "Si", "Si", "Si", "C", "C", "C", "C", "C", "C", "C", "Si", "Si", "Si", "Si", "Si", "Si", "Si", "C", "C", "C", "C", "C", "C", "C", "Si", "Si", "Si", "Si", "Si", "Si", "Si", "C", "C", "C", "C", "C", "C", "C", "Si", "Si", "Si", "Si", "Si", "Si", "Si", "C", "C", "C", "C", "C", "C", "C", "Si", "Si", "Si", "Si", "Si", "Si", "Si", "C", "Ir", "Ir", "Sc", "Sc", "Sc", "Sc", "Ir", "Si", "Ir", "Ir", "Ir", "Ir", "Sc", "Sc", "Sc", "Sc", "Ir", "Ir", "Ir", "Ir", "Sc", "Sc", "Sc", "Sc", "Ir", "Ir", "Ir", "Ir", "Sc", "Sc", "Sc", "Sc"], "cartesian_positions_angstrom": [[-7.446, 1.248, -16.515], [-2.104, 2.838, -16.398], [-1.942, 0.1, -16.492], [-10.074, -0.662, -16.43], [-4.537, 0.458, -16.258], [-10.06, 1.958, -16.34], [-4.792, 3.13, -16.263], [-7.411, -1.349, -16.105], [-0.768, 1.223, -14.4], [-6.287, 1.436, -14.268], [-0.745, 3.92, -14.022], [-8.961, 2.809, -13.921], [-3.341, 2.37, -13.921], [-5.977, -1.349, -13.609], [-9.118, 0.068, -12.892], [-3.284, -0.174, -12.898], [-1.541, 2.465, -12.281], [-10.77, -2.578, -12.265], [-7.468, 2.591, -12.18], [-4.806, 2.44, -12.164], [-6.16, 0.266, -12.007], [-9.214, -0.004, -10.483], [-3.102, -0.021, -10.485], [-1.554, 2.64, -10.426], [-10.754, 2.642, -10.414], [-7.664, 2.676, -10.337], [-4.634, 2.655, -10.33], [-6.164, 0.027, -10.217], [-1.58, 4.438, -9.84], [-10.733, -0.878, -9.824], [-9.222, 1.731, -9.806], [-3.082, 1.718, -9.8], [-4.582, -0.877, -9.754], [-7.735, -0.864, -9.745], [-6.154, 1.797, -9.637], [-1.54, 4.43, -7.919], [-10.765, -0.894, -7.912], [-9.226, 1.77, -7.895], [-3.076, 1.764, -7.893], [-4.609, -0.892, -7.858], [-7.702, -0.889, -7.853], [-6.154, 1.788, -7.795], [-10.769, 0.882, -7.276], [-1.536, 0.878, -7.275], [-3.069, 3.542, -7.258], [-9.238, -1.783, -7.253], [-4.602, 0.883, -7.227], [-7.705, 0.885, -7.224], [-6.154, 3.568, -7.217], [-1.536, 0.882, -5.365], [-9.233, -1.78, -5.352], [-10.768, 0.883, -5.366], [-6.153, 3.56, -5.33], [-7.696, 0.888, -5.336], [-3.072, 3.547, -5.355], [-4.609, 0.887, -5.337], [-10.768, -0.891, -4.734], [-7.696, -0.888, -4.722], [-9.235, 1.774, -4.728], [-4.609, -0.889, -4.723], [-6.152, 1.777, -4.724], [-1.536, 4.436, -4.734], [-3.07, 1.773, -4.729], [-10.765, -0.888, -2.836], [-7.69, -0.888, -2.836], [-9.227, 1.776, -2.836], [-4.614, -0.888, -2.836], [-6.152, 1.776, -2.836], [-1.538, 4.44, -2.836], [-3.076, 1.776, -2.836], [-9.227, 0.0, -2.205], [-6.152, 0.0, -2.205], [-7.69, 2.664, -2.205], [-3.076, 0.0, -2.205], [-4.614, 2.664, -2.205], [0.0, 0.0, -2.205], [-1.538, 2.664, -2.205], [-9.227, 0.0, -0.312], [-6.152, 0.0, -0.312], [-7.69, 2.664, -0.312], [-3.076, 0.0, -0.312], [-4.614, 2.664, -0.312], [0.0, 0.0, -0.312], [-1.538, 2.664, -0.312], [-10.765, -0.888, 0.312], [-7.69, -0.888, 0.312], [-9.227, 1.776, 0.312], [-4.614, -0.888, 0.312], [-6.152, 1.776, 0.312], [-1.538, 4.44, 0.312], [-3.076, 1.776, 0.312], [-10.765, -0.888, 2.199], [-7.69, -0.888, 2.199], [-9.227, 1.776, 2.199], [-4.614, -0.888, 2.199], [-6.152, 1.776, 2.199], [-1.538, 4.44, 2.199], [-3.076, 1.776, 2.199], [-1.538, 0.888, 2.83], [-9.227, -1.776, 2.83], [-10.765, 0.888, 2.83], [-6.152, 3.552, 2.83], [-7.69, 0.888, 2.83], [-3.076, 3.552, 2.83], [-4.614, 0.888, 2.83], [-1.526, 0.883, 4.72], [-9.224, -1.777, 4.742], [-10.757, 0.891, 4.733], [-6.159, 3.551, 4.734], [-7.697, 0.876, 4.728], [-3.076, 3.553, 4.719], [-4.618, 0.898, 4.718], [-10.76, -0.882, 5.358], [-7.692, -0.891, 5.382], [-9.215, 1.776, 5.37], [-4.618, -0.874, 5.325], [-6.173, 1.768, 5.342], [-1.537, 4.432, 5.346], [-3.06, 1.77, 5.323], [-4.618, -0.87, 7.198], [-3.054, 1.762, 7.198], [-6.181, 1.766, 7.232], [-1.539, 4.426, 7.238], [-10.761, -0.88, 7.25], [-9.207, 1.78, 7.274], [-7.689, -0.884, 7.313], [-4.615, 2.656, 7.711], [-10.762, 2.664, 7.844], [-3.076, -0.007, 7.849], [-1.536, 2.649, 7.893], [-6.137, 0.004, 7.907], [-9.239, 0.014, 7.93], [-7.68, 2.674, 7.962], [-4.618, 2.641, 9.504], [-0.004, 5.32, 9.688], [-3.078, -0.016, 9.768], [-9.252, 0.038, 9.849], [-6.099, 0.01, 9.854], [-1.551, 2.641, 9.845], [-7.651, 2.711, 9.962], [-4.563, -1.045, 10.292], [-3.2, 1.809, 10.333], [-1.508, 4.463, 10.398], [-6.0, 1.822, 10.44], [-9.27, 1.854, 10.476], [-10.749, -0.98, 10.475], [-7.686, -0.747, 10.601], [-1.333, 4.678, 12.225], [-4.487, 2.621, 12.396], [-10.299, -2.018, 12.786], [-7.579, 2.542, 12.721], [-5.332, -0.088, 12.725], [-2.177, 1.301, 12.923], [-10.376, 0.641, 12.894], [-7.866, -0.119, 12.955], [-2.657, 3.976, 13.265], [-3.652, 0.164, 15.073], [-6.392, 3.642, 15.088], [-1.059, 2.31, 15.158], [-9.085, 1.573, 15.158], [-9.102, -1.116, 15.153], [-3.851, 2.798, 15.2], [-0.927, 4.959, 15.216], [-6.464, 0.964, 15.2], [-10.447, -2.092, 17.462], [-7.754, -0.074, 17.439], [-2.378, 3.872, 17.428], [-5.071, 1.886, 17.43], [-10.452, 0.571, 17.466], [-7.763, 2.594, 17.444], [-2.367, 1.207, 17.468], [-5.064, -0.768, 17.438], [-9.11, 1.566, 19.728], [-6.393, 3.596, 19.683], [-1.032, 2.185, 19.766], [-3.724, 0.219, 19.703], [-9.134, -1.097, 19.708], [-6.396, 0.938, 19.725], [-1.025, 4.866, 19.79], [-3.706, 2.861, 19.727]]}}, {"contact_face": "(111)", "contact_strains_percent": [1.6, 1.6], "area_angstrom2": 73.7, "formula": "C72Ir24Sc28Si76", "electron_barrier_eV": 1.52, "hole_barrier_eV": 1.61, "interface_energy_J_per_m2": 1.75, "rough_electron_barrier_at_the_opposite_face_eV": 2.61, "k_mesh": [4, 4, 1], "largest_force_eV_per_angstrom": 0.049, "relaxation_settled": true, "thickest_mixed_layer_angstrom": 0.1, "contact_atoms": 52, "contact_atoms_over_3.6_angstrom_from_the_semiconductors": 33, "structure_from_the_learned_potential": {"lattice_angstrom": [[9.227, 0.0, 0.0], [-4.614, 7.991, 0.0], [3.163, 0.059, 33.51]], "species": ["Ir", "Ir", "Ir", "Ir", "Sc", "Sc", "Sc", "Sc", "Ir", "Ir", "Ir", "Ir", "Sc", "Sc", "Sc", "Si", "Si", "Sc", "Si", "Si", "Si", "C", "C", "C", "C", "C", "C", "C", "C", "C", "Si", "Si", "Si", "Si", "Si", "Si", "Si", "Si", "Si", "C", "C", "C", "C", "C", "C", "C", "C", "C", "Si", "Si", "Si", "Si", "Si", "Si", "Si", "Si", "Si", "C", "C", "C", "C", "C", "C", "C", "C", "C", "Si", "Si", "Si", "Si", "Si", "Si", "Si", "Si", "Si", "C", "C", "C", "C", "C", "C", "C", "C", "C", "Si", "Si", "Si", "Si", "Si", "Si", "Si", "Si", "Si", "C", "C", "C", "C", "C", "C", "C", "C", "C", "Si", "Si", "Si", "Si", "Si", "Si", "Si", "Si", "Si", "C", "C", "C", "C", "C", "C", "C", "C", "C", "Si", "Si", "Si", "Si", "Si", "Si", "Si", "Si", "Si", "C", "C", "C", "C", "C", "C", "C", "C", "C", "Si", "Si", "Si", "Si", "Si", "Si", "Si", "Si", "Si", "Si", "Si", "C", "C", "C", "C", "C", "C", "C", "C", "C", "Si", "Si", "Si", "Si", "Si", "Si", "Sc", "Sc", "Sc", "Sc", "Ir", "Ir", "Ir", "Ir", "Sc", "Sc", "Sc", "Sc", "Ir", "Ir", "Ir", "Ir", "Sc", "Sc", "Sc", "Sc", "Ir", "Ir", "Ir", "Ir", "Sc", "Sc", "Sc", "Sc", "Ir", "Ir", "Ir", "Ir", "Sc", "Sc", "Sc", "Sc"], "cartesian_positions_angstrom": [[6.155, -0.006, -13.231], [3.837, 3.982, -13.227], [1.536, 0.056, -13.194], [-0.714, 3.956, -13.193], [-0.798, 6.634, -12.508], [3.861, 6.626, -12.408], [6.14, 2.678, -12.407], [1.554, 2.666, -12.171], [-3.042, 5.338, -11.635], [1.583, 5.508, -11.353], [4.028, 1.273, -11.353], [8.233, 1.19, -11.29], [4.254, 4.222, -10.258], [-3.335, 7.488, -10.238], [-1.328, 4.017, -10.238], [2.698, 7.253, -9.929], [6.095, 1.375, -9.925], [-0.117, 7.034, -9.837], [1.48, 4.074, -9.582], [2.73, 1.9, -9.581], [0.331, 1.962, -9.569], [3.061, 7.098, -7.98], [6.142, 1.763, -7.978], [4.589, 4.424, -7.952], [-1.511, 4.441, -7.933], [-3.06, 7.124, -7.932], [3.064, 1.777, -7.762], [1.535, 4.427, -7.763], [0.011, 1.781, -7.755], [0.004, 7.105, -7.74], [4.632, 6.197, -7.373], [6.146, 3.575, -7.374], [-1.563, 6.199, -7.28], [7.672, 0.876, -7.288], [4.625, 0.881, -7.232], [1.538, 6.227, -7.234], [3.114, 3.573, -7.201], [1.539, 0.837, -7.184], [-0.041, 3.577, -7.185], [1.554, 6.213, -5.336], [4.621, 0.902, -5.336], [3.082, 3.554, -5.317], [4.609, 6.219, -5.402], [7.68, 0.881, -5.374], [6.153, 3.545, -5.403], [-1.548, 6.208, -5.346], [1.54, 0.879, -5.307], [-0.006, 3.556, -5.307], [3.087, 7.098, -4.738], [6.154, 1.786, -4.738], [4.626, 4.446, -4.751], [-3.083, 7.089, -4.735], [-0.006, 1.772, -4.725], [-1.554, 4.439, -4.735], [-0.004, 7.1, -4.743], [3.079, 1.778, -4.716], [1.542, 4.44, -4.716], [3.076, 7.103, -2.836], [6.152, 1.776, -2.836], [4.614, 4.44, -2.836], [-3.076, 7.103, -2.836], [0.0, 1.776, -2.836], [-1.538, 4.44, -2.836], [0.0, 7.103, -2.836], [3.076, 1.776, -2.836], [1.538, 4.44, -2.836], [0.0, 0.0, -2.205], [7.69, 2.664, -2.205], [6.152, 5.327, -2.205], [-1.538, 7.991, -2.205], [1.538, 2.664, -2.205], [0.0, 5.327, -2.205], [1.538, 7.991, -2.205], [4.614, 2.664, -2.205], [3.076, 5.327, -2.205], [0.0, 0.0, -0.312], [7.69, 2.664, -0.312], [6.152, 5.327, -0.312], [-1.538, 7.991, -0.312], [1.538, 2.664, -0.312], [0.0, 5.327, -0.312], [1.538, 7.991, -0.312], [4.614, 2.664, -0.312], [3.076, 5.327, -0.312], [3.076, 7.103, 0.312], [6.152, 1.776, 0.312], [4.614, 4.44, 0.312], [-3.076, 7.103, 0.312], [0.0, 1.776, 0.312], [-1.538, 4.44, 0.312], [0.0, 7.103, 0.312], [3.076, 1.776, 0.312], [1.538, 4.44, 0.312], [3.076, 7.103, 2.199], [6.152, 1.776, 2.199], [4.614, 4.44, 2.199], [-3.076, 7.103, 2.199], [0.0, 1.776, 2.199], [-1.538, 4.44, 2.199], [0.0, 7.103, 2.199], [3.076, 1.776, 2.199], [1.538, 4.44, 2.199], [1.538, 6.215, 2.83], [4.614, 0.888, 2.83], [3.076, 3.552, 2.83], [4.614, 6.215, 2.83], [7.69, 0.888, 2.83], [6.152, 3.552, 2.83], [-1.538, 6.215, 2.83], [1.538, 0.888, 2.83], [0.0, 3.552, 2.83], [1.543, 6.219, 4.773], [4.619, 0.884, 4.728], [3.074, 3.56, 4.728], [4.614, 6.226, 4.729], [7.697, 0.885, 4.729], [6.149, 3.552, 4.71], [-1.541, 6.22, 4.757], [1.528, 0.884, 4.731], [0.002, 3.548, 4.757], [3.097, 7.116, 5.366], [6.167, 1.778, 5.318], [4.621, 4.454, 5.318], [-3.091, 7.108, 5.376], [-0.005, 1.762, 5.376], [-1.556, 4.43, 5.338], [-0.002, 7.112, 5.356], [3.068, 1.773, 5.295], [1.544, 4.435, 5.357], [3.078, 1.779, 7.16], [4.633, 4.457, 7.189], [6.176, 1.788, 7.188], [-1.591, 4.41, 7.213], [-0.014, 1.754, 7.299], [-3.102, 7.103, 7.298], [3.112, 7.126, 7.296], [-0.004, 7.116, 7.334], [1.546, 4.432, 7.334], [4.625, 2.672, 7.732], [-0.101, 5.269, 7.787], [3.006, 0.059, 7.823], [1.552, 2.575, 7.824], [6.223, 0.067, 7.852], [3.167, 5.36, 7.854], [6.147, 5.315, 7.945], [7.676, 2.668, 7.944], [-4.602, 7.998, 8.052], [-0.005, 7.076, 9.557], [1.511, 4.447, 9.562], [4.628, 2.673, 9.529], [-0.024, 5.314, 9.686], [6.098, 5.325, 9.787], [7.66, 2.62, 9.786], [3.087, 0.055, 9.75], [1.59, 2.645, 9.753], [6.133, 0.035, 9.794], [3.095, 5.296, 9.796], [-4.604, 7.997, 10.05], [6.084, 1.89, 10.404], [4.678, 4.324, 10.407], [3.22, 1.858, 10.411], [-2.908, 6.986, 10.552], [-0.02, 1.979, 10.552], [2.918, 7.014, 10.617], [-1.578, 4.416, 11.178], [0.12, 7.88, 12.121], [2.268, 4.156, 12.124], [0.083, 0.048, 12.365], [4.655, 2.69, 12.479], [0.127, 2.694, 12.918], [-2.217, 6.757, 12.919], [2.418, 6.726, 12.983], [4.813, 5.292, 13.727], [6.991, 1.518, 13.725], [2.444, 1.41, 13.793], [0.054, 5.358, 13.907], [-2.189, 4.064, 14.689], [4.738, 0.058, 14.751], [2.42, 4.078, 14.753], [0.1, 0.058, 14.898], [-2.214, 6.715, 15.698], [0.097, 2.713, 15.697], [2.436, 6.732, 15.705], [4.738, 2.734, 15.604], [0.114, 5.394, 16.59], [2.438, 1.407, 16.567], [4.719, 5.367, 16.553], [7.007, 1.402, 16.552], [0.114, 0.064, 17.574], [-2.226, 4.04, 17.489], [4.713, 0.096, 17.534], [2.44, 4.031, 17.534], [-2.204, 6.724, 18.407], [0.107, 2.721, 18.408], [2.413, 6.722, 18.398], [4.722, 2.726, 18.467], [7.005, 1.411, 19.354], [4.727, 5.359, 19.354], [2.423, 1.397, 19.391], [0.089, 5.377, 19.258]]}, "structure_relaxed_in_r2scan": {"lattice_angstrom": [[9.227, 0.0, 0.0], [-4.614, 7.991, 0.0], [3.569, 0.266, 33.484]], "species": ["Ir", "Ir", "Ir", "Ir", "Sc", "Sc", "Sc", "Sc", "Ir", "Ir", "Ir", "Ir", "Sc", "Sc", "Sc", "Si", "Si", "Sc", "Si", "Si", "Si", "C", "C", "C", "C", "C", "C", "C", "C", "C", "Si", "Si", "Si", "Si", "Si", "Si", "Si", "Si", "Si", "C", "C", "C", "C", "C", "C", "C", "C", "C", "Si", "Si", "Si", "Si", "Si", "Si", "Si", "Si", "Si", "C", "C", "C", "C", "C", "C", "C", "C", "C", "Si", "Si", "Si", "Si", "Si", "Si", "Si", "Si", "Si", "C", "C", "C", "C", "C", "C", "C", "C", "C", "Si", "Si", "Si", "Si", "Si", "Si", "Si", "Si", "Si", "C", "C", "C", "C", "C", "C", "C", "C", "C", "Si", "Si", "Si", "Si", "Si", "Si", "Si", "Si", "Si", "C", "C", "C", "C", "C", "C", "C", "C", "C", "Si", "Si", "Si", "Si", "Si", "Si", "Si", "Si", "Si", "C", "C", "C", "C", "C", "C", "C", "C", "C", "Si", "Si", "Si", "Si", "Si", "Si", "Si", "Si", "Si", "Si", "Si", "C", "C", "C", "C", "C", "C", "C", "C", "C", "Si", "Si", "Si", "Si", "Si", "Si", "Sc", "Sc", "Sc", "Sc", "Ir", "Ir", "Ir", "Ir", "Sc", "Sc", "Sc", "Sc", "Ir", "Ir", "Ir", "Ir", "Sc", "Sc", "Sc", "Sc", "Ir", "Ir", "Ir", "Ir", "Sc", "Sc", "Sc", "Sc", "Ir", "Ir", "Ir", "Ir", "Sc", "Sc", "Sc", "Sc"], "cartesian_positions_angstrom": [[6.12, -0.012, -13.236], [3.819, 3.986, -13.249], [1.5, 0.024, -13.2], [-0.764, 3.958, -13.198], [-0.838, 6.623, -12.445], [3.817, 6.618, -12.396], [6.098, 2.662, -12.395], [1.539, 2.667, -12.144], [-3.104, 5.311, -11.637], [1.513, 5.534, -11.344], [4.013, 1.214, -11.343], [8.195, 1.185, -11.298], [4.238, 4.226, -10.207], [-3.345, 7.461, -10.192], [-1.354, 4.03, -10.204], [2.673, 7.251, -9.896], [6.074, 1.34, -9.899], [-0.128, 7.026, -9.802], [1.461, 4.069, -9.586], [2.718, 1.891, -9.585], [0.308, 1.95, -9.573], [3.066, 7.101, -7.982], [6.146, 1.768, -7.987], [4.592, 4.427, -7.949], [-1.502, 4.449, -7.938], [-3.05, 7.129, -7.934], [3.057, 1.784, -7.766], [1.536, 4.421, -7.766], [0.008, 1.781, -7.758], [0.008, 7.109, -7.728], [4.64, 6.2, -7.366], [6.152, 3.581, -7.368], [-1.56, 6.202, -7.268], [7.671, 0.877, -7.282], [4.623, 0.886, -7.231], [1.541, 6.225, -7.23], [3.116, 3.575, -7.193], [1.539, 0.841, -7.176], [-0.04, 3.577, -7.178], [1.556, 6.212, -5.337], [4.621, 0.905, -5.338], [3.084, 3.556, -5.315], [4.613, 6.22, -5.402], [7.68, 0.882, -5.373], [6.156, 3.547, -5.403], [-1.546, 6.21, -5.346], [1.541, 0.882, -5.305], [-0.002, 3.556, -5.306], [3.088, 7.098, -4.736], [6.153, 1.788, -4.736], [4.628, 4.447, -4.747], [-3.081, 7.09, -4.729], [-0.005, 1.773, -4.722], [-1.551, 4.441, -4.73], [-0.001, 7.102, -4.739], [3.081, 1.78, -4.713], [1.544, 4.441, -4.713], [3.076, 7.103, -2.836], [6.152, 1.776, -2.836], [4.614, 4.44, -2.836], [-3.076, 7.103, -2.836], [0.0, 1.776, -2.836], [-1.538, 4.44, -2.836], [0.0, 7.103, -2.836], [3.076, 1.776, -2.836], [1.538, 4.44, -2.836], [0.0, 0.0, -2.205], [7.69, 2.664, -2.205], [6.152, 5.327, -2.205], [-1.538, 7.991, -2.205], [1.538, 2.664, -2.205], [0.0, 5.327, -2.205], [1.538, 7.991, -2.205], [4.614, 2.664, -2.205], [3.076, 5.327, -2.205], [0.0, 0.0, -0.312], [7.69, 2.664, -0.312], [6.152, 5.327, -0.312], [-1.538, 7.991, -0.312], [1.538, 2.664, -0.312], [0.0, 5.327, -0.312], [1.538, 7.991, -0.312], [4.614, 2.664, -0.312], [3.076, 5.327, -0.312], [3.076, 7.103, 0.312], [6.152, 1.776, 0.312], [4.614, 4.44, 0.312], [-3.076, 7.103, 0.312], [0.0, 1.776, 0.312], [-1.538, 4.44, 0.312], [0.0, 7.103, 0.312], [3.076, 1.776, 0.312], [1.538, 4.44, 0.312], [3.076, 7.103, 2.199], [6.152, 1.776, 2.199], [4.614, 4.44, 2.199], [-3.076, 7.103, 2.199], [0.0, 1.776, 2.199], [-1.538, 4.44, 2.199], [0.0, 7.103, 2.199], [3.076, 1.776, 2.199], [1.538, 4.44, 2.199], [1.538, 6.215, 2.83], [4.614, 0.888, 2.83], [3.076, 3.552, 2.83], [4.614, 6.215, 2.83], [7.69, 0.888, 2.83], [6.152, 3.552, 2.83], [-1.538, 6.215, 2.83], [1.538, 0.888, 2.83], [0.0, 3.552, 2.83], [1.521, 6.205, 4.741], [4.593, 0.869, 4.715], [3.05, 3.543, 4.716], [4.577, 6.206, 4.739], [7.663, 0.861, 4.739], [6.119, 3.533, 4.732], [-1.565, 6.205, 4.736], [1.505, 0.868, 4.718], [-0.022, 3.533, 4.736], [3.046, 7.086, 5.401], [6.126, 1.746, 5.347], [4.576, 4.432, 5.348], [-3.119, 7.088, 5.353], [-0.034, 1.746, 5.353], [-1.571, 4.421, 5.342], [-0.02, 7.089, 5.349], [3.046, 1.758, 5.296], [1.516, 4.429, 5.349], [3.024, 1.746, 7.152], [4.552, 4.426, 7.242], [6.108, 1.729, 7.24], [-1.596, 4.406, 7.213], [-0.061, 1.729, 7.253], [-3.147, 7.075, 7.254], [3.02, 7.072, 7.378], [-0.04, 7.075, 7.245], [1.493, 4.418, 7.246], [4.553, 2.629, 7.763], [-0.079, 5.282, 7.859], [3.017, -0.017, 7.779], [1.494, 2.62, 7.778], [6.074, -0.023, 7.964], [3.017, 5.274, 7.964], [6.109, 5.285, 7.88], [7.629, 2.649, 7.878], [-4.659, 7.965, 7.978], [-0.266, 6.947, 10.34], [1.269, 4.284, 10.337], [4.519, 2.611, 9.603], [-0.086, 5.278, 9.704], [6.046, 5.298, 9.73], [7.606, 2.59, 9.727], [2.994, -0.004, 9.632], [1.491, 2.592, 9.632], [6.009, -0.026, 9.995], [2.981, 5.218, 9.998], [-4.657, 7.967, 10.024], [6.056, 1.914, 10.371], [4.687, 4.288, 10.371], [3.024, 1.745, 10.323], [-2.98, 6.97, 10.396], [-0.075, 1.925, 10.388], [2.957, 7.04, 10.688], [-1.638, 4.383, 11.123], [0.75, 8.259, 12.296], [2.915, 4.528, 12.292], [0.412, 0.244, 12.306], [5.137, 2.982, 12.651], [0.659, 2.973, 12.661], [-1.729, 7.075, 12.669], [2.881, 7.0, 13.131], [5.272, 5.598, 13.829], [7.482, 1.772, 13.83], [2.862, 1.659, 13.715], [0.453, 5.589, 13.796], [-1.772, 4.307, 14.666], [5.156, 0.297, 14.836], [2.837, 4.319, 14.832], [0.52, 0.307, 14.851], [-1.787, 6.969, 15.625], [0.527, 2.962, 15.63], [2.82, 6.953, 15.791], [5.13, 2.957, 15.637], [0.488, 5.611, 16.537], [2.81, 1.623, 16.556], [5.124, 5.611, 16.579], [7.421, 1.632, 16.578], [0.507, 0.289, 17.564], [-1.832, 4.266, 17.475], [5.078, 0.312, 17.544], [2.816, 4.235, 17.54], [-1.832, 6.932, 18.373], [0.481, 2.927, 18.376], [2.786, 6.928, 18.43], [5.102, 2.938, 18.46], [7.369, 1.625, 19.355], [5.101, 5.56, 19.354], [2.798, 1.605, 19.375], [0.451, 5.578, 19.237]]}}, {"contact_face": "(111)", "contact_strains_percent": [3.4, 3.4], "area_angstrom2": 57.4, "formula": "C56Ir21Sc23Si60", "electron_barrier_eV": 1.58, "hole_barrier_eV": 1.56, "interface_energy_J_per_m2": 1.86, "rough_electron_barrier_at_the_opposite_face_eV": 1.96, "k_mesh": [4, 4, 1], "largest_force_eV_per_angstrom": 0.082, "relaxation_settled": true, "thickest_mixed_layer_angstrom": 0.0, "contact_atoms": 44, "contact_atoms_over_3.6_angstrom_from_the_semiconductors": 27, "structure_from_the_learned_potential": {"lattice_angstrom": [[-1.538, 7.991, 0.0], [-6.152, -5.327, 0.0], [-0.954, 3.39, 35.009]], "species": ["Ir", "Ir", "Ir", "Sc", "Sc", "Sc", "Ir", "Ir", "Ir", "Sc", "Si", "Sc", "Si", "Si", "Si", "Si", "C", "C", "C", "C", "C", "C", "C", "Si", "Si", "Si", "Si", "Si", "Si", "Si", "C", "C", "C", "C", "C", "C", "C", "Si", "Si", "Si", "Si", "Si", "Si", "Si", "C", "C", "C", "C", "C", "C", "C", "Si", "Si", "Si", "Si", "Si", "Si", "Si", "C", "C", "C", "C", "C", "C", "C", "Si", "Si", "Si", "Si", "Si", "Si", "Si", "C", "C", "C", "C", "C", "C", "C", "Si", "Si", "Si", "Si", "Si", "Si", "Si", "C", "C", "C", "C", "C", "C", "C", "Si", "Si", "Si", "Si", "Si", "Si", "Si", "C", "C", "C", "C", "C", "C", "C", "Si", "Si", "Si", "Si", "Si", "Si", "Si", "C", "C", "C", "C", "C", "C", "C", "Si", "Si", "Si", "Si", "Si", "Si", "Sc", "Sc", "Sc", "Ir", "Ir", "Ir", "Sc", "Sc", "Sc", "Ir", "Ir", "Ir", "Sc", "Sc", "Sc", "Ir", "Ir", "Ir", "Sc", "Sc", "Sc", "Ir", "Ir", "Ir", "Sc", "Sc", "Sc", "Ir", "Ir", "Ir", "Sc", "Sc", "Sc"], "cartesian_positions_angstrom": [[-6.218, -1.603, -13.294], [-4.617, 2.814, -13.11], [-1.604, -0.698, -13.099], [-3.773, -2.328, -12.295], [-1.887, 1.98, -12.25], [-6.793, 0.857, -12.281], [-2.917, 4.637, -11.351], [-4.104, 0.416, -11.311], [-6.79, 3.413, -11.177], [-1.58, -0.754, -10.257], [-4.975, 4.645, -9.864], [-3.37, 2.394, -9.799], [-6.075, 1.526, -9.822], [-1.221, 4.47, -9.757], [-6.371, -3.196, -9.697], [-4.733, -1.131, -9.692], [-1.535, -0.878, -7.938], [-4.632, 4.412, -7.958], [-6.122, 1.749, -7.913], [-1.527, 4.44, -7.862], [-6.176, -3.52, -7.839], [-4.617, -0.898, -7.824], [-3.075, 1.781, -7.761], [-1.563, 6.234, -7.295], [-3.04, -1.77, -7.293], [-1.56, 0.868, -7.26], [-6.168, 3.543, -7.294], [-4.59, 0.882, -7.224], [-3.068, 3.551, -7.221], [-6.154, -1.767, -7.177], [-1.531, 0.879, -5.343], [-3.08, 3.571, -5.336], [-6.155, -1.776, -5.311], [-1.533, 6.22, -5.372], [-3.073, -1.784, -5.371], [-4.621, 0.882, -5.332], [-6.15, 3.546, -5.38], [-6.154, -3.563, -4.725], [-1.538, 4.454, -4.719], [-4.607, -0.892, -4.721], [-6.154, 1.774, -4.73], [-1.536, -0.892, -4.736], [-3.072, 1.774, -4.734], [-4.622, 4.444, -4.729], [-6.152, -3.552, -2.836], [-1.538, 4.44, -2.836], [-4.614, -0.888, -2.836], [-6.152, 1.776, -2.836], [-1.538, -0.888, -2.836], [-3.076, 1.776, -2.836], [-4.614, 4.44, -2.836], [-4.614, -2.664, -2.205], [-6.152, 0.0, -2.205], [-3.076, 0.0, -2.205], [-4.614, 2.664, -2.205], [0.0, 0.0, -2.205], [-1.538, 2.664, -2.205], [-3.076, 5.327, -2.205], [-4.614, -2.664, -0.312], [-6.152, 0.0, -0.312], [-3.076, 0.0, -0.312], [-4.614, 2.664, -0.312], [0.0, 0.0, -0.312], [-1.538, 2.664, -0.312], [-3.076, 5.327, -0.312], [-6.152, -3.552, 0.312], [-1.538, 4.44, 0.312], [-4.614, -0.888, 0.312], [-6.152, 1.776, 0.312], [-1.538, -0.888, 0.312], [-3.076, 1.776, 0.312], [-4.614, 4.44, 0.312], [-6.152, -3.552, 2.199], [-1.538, 4.44, 2.199], [-4.614, -0.888, 2.199], [-6.152, 1.776, 2.199], [-1.538, -0.888, 2.199], [-3.076, 1.776, 2.199], [-4.614, 4.44, 2.199], [-1.538, 0.888, 2.83], [-3.076, 3.552, 2.83], [-6.152, -1.776, 2.83], [-1.538, 6.215, 2.83], [-3.076, -1.776, 2.83], [-4.614, 0.888, 2.83], [-6.152, 3.552, 2.83], [-1.534, 0.88, 4.726], [-3.074, 3.555, 4.728], [-6.161, -1.773, 4.725], [-1.539, 6.217, 4.728], [-3.074, -1.777, 4.728], [-4.613, 0.889, 4.722], [-6.144, 3.56, 4.726], [-6.151, -3.55, 5.342], [-1.545, 4.447, 5.364], [-4.618, -0.892, 5.338], [-6.152, 1.784, 5.339], [-1.539, -0.897, 5.364], [-3.069, 1.775, 5.338], [-4.604, 4.444, 5.364], [-6.151, -3.55, 7.216], [-4.625, -0.902, 7.22], [-3.056, 1.775, 7.221], [-6.157, 1.795, 7.222], [-1.544, -0.9, 7.27], [-1.546, 4.455, 7.271], [-4.597, 4.441, 7.272], [-3.096, -0.002, 7.826], [-6.143, 0.021, 7.828], [-4.599, 2.649, 7.831], [-1.508, 2.668, 7.884], [-4.626, -2.688, 7.883], [-0.016, 0.026, 7.884], [-3.076, 5.329, 7.971], [-3.123, 0.02, 9.727], [-1.518, 2.712, 9.731], [-4.585, -2.7, 9.73], [-0.05, -0.003, 9.732], [-6.111, 0.033, 9.732], [-4.605, 2.612, 9.737], [-3.078, 5.329, 9.982], [-6.243, 1.854, 10.259], [-4.634, -1.0, 10.26], [-2.959, 1.812, 10.263], [-1.569, -0.732, 10.447], [-1.391, 4.391, 10.45], [-4.733, 4.338, 10.452], [-6.149, -3.545, 11.156], [-4.619, 0.9, 12.102], [-3.08, 5.334, 12.295], [-2.084, -0.013, 12.767], [-6.673, -0.842, 12.776], [-5.098, 3.547, 12.776], [-4.178, -1.835, 13.641], [-7.203, 1.882, 13.632], [-2.467, 2.642, 13.639], [-6.154, -3.54, 14.526], [-4.616, 0.898, 14.653], [-3.077, 5.335, 14.794], [-5.14, 3.567, 15.517], [-6.664, -0.895, 15.525], [-2.04, 0.016, 15.512], [-2.575, 2.67, 16.401], [-4.097, -1.756, 16.4], [-7.172, 1.778, 16.377], [-6.151, -3.537, 17.293], [-3.078, 5.334, 17.395], [-4.612, 0.892, 17.342], [-5.133, 3.564, 18.225], [-6.65, -0.891, 18.246], [-2.053, 0.022, 18.218], [-2.552, 2.676, 19.161], [-4.1, -1.771, 19.177], [-7.174, 1.784, 19.114], [-6.17, -3.548, 20.032], [-3.027, 5.322, 20.083], [-4.623, 0.922, 20.042], [-5.107, 3.636, 20.936], [-6.579, -0.935, 20.999], [-2.106, -0.019, 20.926]]}, "structure_relaxed_in_r2scan": {"lattice_angstrom": [[-1.538, 7.991, 0.0], [-6.152, -5.327, 0.0], [-0.894, 3.345, 34.98]], "species": ["Ir", "Ir", "Ir", "Sc", "Sc", "Sc", "Ir", "Ir", "Ir", "Sc", "Si", "Sc", "Si", "Si", "Si", "Si", "C", "C", "C", "C", "C", "C", "C", "Si", "Si", "Si", "Si", "Si", "Si", "Si", "C", "C", "C", "C", "C", "C", "C", "Si", "Si", "Si", "Si", "Si", "Si", "Si", "C", "C", "C", "C", "C", "C", "C", "Si", "Si", "Si", "Si", "Si", "Si", "Si", "C", "C", "C", "C", "C", "C", "C", "Si", "Si", "Si", "Si", "Si", "Si", "Si", "C", "C", "C", "C", "C", "C", "C", "Si", "Si", "Si", "Si", "Si", "Si", "Si", "C", "C", "C", "C", "C", "C", "C", "Si", "Si", "Si", "Si", "Si", "Si", "Si", "C", "C", "C", "C", "C", "C", "C", "Si", "Si", "Si", "Si", "Si", "Si", "Si", "C", "C", "C", "C", "C", "C", "C", "Si", "Si", "Si", "Si", "Si", "Si", "Sc", "Sc", "Sc", "Ir", "Ir", "Ir", "Sc", "Sc", "Sc", "Ir", "Ir", "Ir", "Sc", "Sc", "Sc", "Ir", "Ir", "Ir", "Sc", "Sc", "Sc", "Ir", "Ir", "Ir", "Sc", "Sc", "Sc", "Ir", "Ir", "Ir", "Sc", "Sc", "Sc"], "cartesian_positions_angstrom": [[-6.227, -1.572, -13.276], [-4.602, 2.819, -13.052], [-1.627, -0.687, -13.1], [-3.804, -2.282, -12.281], [-1.871, 2.02, -12.194], [-6.807, 0.848, -12.267], [-2.942, 4.649, -11.336], [-4.083, 0.43, -11.336], [-6.678, 3.374, -11.126], [-1.595, -0.738, -10.255], [-4.971, 4.722, -9.841], [-3.552, 2.418, -9.814], [-6.196, 1.484, -9.766], [-1.246, 4.441, -9.756], [-6.323, -3.231, -9.7], [-4.732, -1.079, -9.688], [-1.53, -0.882, -7.931], [-4.631, 4.415, -7.961], [-6.116, 1.742, -7.894], [-1.517, 4.432, -7.865], [-6.164, -3.519, -7.843], [-4.612, -0.901, -7.825], [-3.07, 1.777, -7.794], [-1.567, 6.224, -7.279], [-3.033, -1.766, -7.282], [-1.557, 0.872, -7.271], [-6.164, 3.541, -7.285], [-4.576, 0.882, -7.219], [-3.062, 3.54, -7.233], [-6.148, -1.771, -7.169], [-1.53, 0.881, -5.35], [-3.078, 3.568, -5.344], [-6.154, -1.776, -5.308], [-1.534, 6.217, -5.365], [-3.07, -1.785, -5.366], [-4.615, 0.88, -5.33], [-6.149, 3.544, -5.376], [-6.154, -3.564, -4.724], [-1.539, 4.451, -4.718], [-4.606, -0.892, -4.719], [-6.151, 1.771, -4.73], [-1.534, -0.888, -4.733], [-3.069, 1.773, -4.732], [-4.618, 4.442, -4.73], [-6.152, -3.552, -2.836], [-1.538, 4.44, -2.836], [-4.614, -0.888, -2.836], [-6.152, 1.776, -2.836], [-1.538, -0.888, -2.836], [-3.076, 1.776, -2.836], [-4.614, 4.44, -2.836], [-4.614, -2.664, -2.205], [-6.152, 0.0, -2.205], [-3.076, 0.0, -2.205], [-4.614, 2.664, -2.205], [0.0, 0.0, -2.205], [-1.538, 2.664, -2.205], [-3.076, 5.327, -2.205], [-4.614, -2.664, -0.312], [-6.152, 0.0, -0.312], [-3.076, 0.0, -0.312], [-4.614, 2.664, -0.312], [0.0, 0.0, -0.312], [-1.538, 2.664, -0.312], [-3.076, 5.327, -0.312], [-6.152, -3.552, 0.312], [-1.538, 4.44, 0.312], [-4.614, -0.888, 0.312], [-6.152, 1.776, 0.312], [-1.538, -0.888, 0.312], [-3.076, 1.776, 0.312], [-4.614, 4.44, 0.312], [-6.152, -3.552, 2.199], [-1.538, 4.44, 2.199], [-4.614, -0.888, 2.199], [-6.152, 1.776, 2.199], [-1.538, -0.888, 2.199], [-3.076, 1.776, 2.199], [-4.614, 4.44, 2.199], [-1.538, 0.888, 2.83], [-3.076, 3.552, 2.83], [-6.152, -1.776, 2.83], [-1.538, 6.215, 2.83], [-3.076, -1.776, 2.83], [-4.614, 0.888, 2.83], [-6.152, 3.552, 2.83], [-1.534, 0.882, 4.726], [-3.073, 3.556, 4.728], [-6.16, -1.772, 4.726], [-1.539, 6.219, 4.728], [-3.076, -1.776, 4.728], [-4.613, 0.89, 4.723], [-6.146, 3.56, 4.726], [-6.151, -3.549, 5.345], [-1.544, 4.448, 5.362], [-4.619, -0.89, 5.337], [-6.153, 1.785, 5.337], [-1.539, -0.895, 5.359], [-3.067, 1.777, 5.336], [-4.605, 4.444, 5.36], [-6.151, -3.547, 7.221], [-4.624, -0.898, 7.218], [-3.056, 1.779, 7.217], [-6.158, 1.796, 7.22], [-1.543, -0.898, 7.268], [-1.544, 4.457, 7.273], [-4.598, 4.443, 7.27], [-3.093, 0.003, 7.82], [-6.141, 0.024, 7.83], [-4.6, 2.65, 7.826], [-1.51, 2.671, 7.886], [-4.624, -2.684, 7.882], [-0.015, 0.027, 7.883], [-3.075, 5.331, 7.963], [-3.116, 0.028, 9.714], [-1.529, 2.723, 9.742], [-4.575, -2.692, 9.737], [-0.051, -0.009, 9.739], [-6.106, 0.034, 9.731], [-4.611, 2.618, 9.725], [-3.076, 5.333, 9.988], [-6.236, 1.853, 10.265], [-4.621, -0.984, 10.255], [-2.975, 1.814, 10.266], [-1.573, -0.726, 10.452], [-1.384, 4.399, 10.468], [-4.734, 4.336, 10.456], [-6.152, -3.539, 11.13], [-4.632, 0.894, 12.134], [-3.091, 5.337, 12.269], [-2.14, -0.036, 12.765], [-6.699, -0.804, 12.788], [-5.073, 3.532, 12.768], [-4.196, -1.84, 13.654], [-7.218, 1.886, 13.639], [-2.488, 2.654, 13.655], [-6.179, -3.544, 14.544], [-4.636, 0.896, 14.666], [-3.088, 5.33, 14.77], [-5.158, 3.558, 15.52], [-6.675, -0.892, 15.54], [-2.065, 0.014, 15.515], [-2.593, 2.673, 16.418], [-4.096, -1.766, 16.414], [-7.202, 1.765, 16.385], [-6.159, -3.544, 17.292], [-3.085, 5.323, 17.394], [-4.62, 0.884, 17.342], [-5.142, 3.554, 18.221], [-6.644, -0.908, 18.261], [-2.052, 0.01, 18.222], [-2.544, 2.668, 19.16], [-4.085, -1.784, 19.188], [-7.163, 1.767, 19.109], [-6.153, -3.567, 20.023], [-2.993, 5.307, 20.09], [-4.606, 0.895, 20.033], [-5.071, 3.625, 20.921], [-6.55, -0.96, 21.016], [-2.074, -0.043, 20.912]]}}], "notes_on_the_results": {"notes": ["in 1 of its 4 cells the two crystals have mixed, so the interface isn't abrupt: the barrier there is that of the mixed layer found, and not of the contact's own crystal and face, and the interface energy includes the heat of that reaction, as far as this thin cell and short search let it go", "the search could add or remove atoms at the chemical potentials given, as if from a reservoir, and the interface energy includes what that gained; had the two crystals been their only source, with pure elements left over, the same cells would give 2.21 J/m², or less if those elements reacted in turn"]}, "run_times": ["structure search with the learned potential PET-MAD, 4 runs (160 to 211 atoms): 650 to 1,103 s each on 16 vCPUs (AMD EPYC, Intel Xeon).", "r²SCAN relaxation in our DFT code, 4 runs (160 to 211 atoms): 70 to 383 s each on 16 vCPUs (AMD EPYC).", "r²SCAN single point in our DFT code (211 atoms): 914 s on 16 vCPUs (AMD EPYC).", "r²SCAN single point in our DFT code, 3 runs (160 to 200 atoms): 130 to 743 s each on 16 vCPUs (AMD EPYC, Intel Xeon)."]}